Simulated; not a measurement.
{"formula": "VNiRhIr", "space_group": "Pmmm", "property": "orbital make-up of the electronic states", "method": {"name": "r²SCAN, with Löwdin's projections of the states", "program": "our DFT code", "known_error": "In our tests on 61 crystals, our DFT code and VASP agreed within 0.05 eV on a centre and 1 point on a share nine times in ten, but another choice of orbitals often changes a share by 10 to 60% of itself, and typically moves a centre by 0.1 eV, or by 0.3 for an early metal's d and 0.7 for a metal's p."}, "notes": ["Our DFT code projects the states on free atoms' orbitals, made orthogonal by Löwdin's method, and our own script averages over energy, so counts and shares are approximate.", "A shell's centre is the mean energy of the middle 80% of its filled states, over all its element's atoms, and its marks are the means around their 10% and 90% points. Its count includes its share of the bonds, so a formally empty shell has one too.", "Energies are from the Fermi level, and states are counted down to −12 eV, or −17 for V 3d. A shell may have gaps between its marks, so its centre is a mean and needn't be a level. Weight in a distant band can pull a mark far out, and the centre too.", "Densities of states are of both spins, and are converged to about 5%, except beside narrow peaks and in dips. Those at the Fermi level are averaged over about 0.1 eV, so beside a steep edge they take in its tail.", "The rest of the states lies in shells that aren't named, such as most elements' outer s, or in no orbital, as between the atoms. Most metals' empty p shells aren't projected on, so their neighbours' counts and shares take in part of that weight.", "These states are calculated without spin–orbit coupling, which would split Ir 5d."], "caution": "The crystal's structure or ground state is in some doubt; see the notes after the results.", "structure": {"cell": {"a": 3.557, "b": 3.787, "c": 3.808}, "sites": [["V", "1a", 0, 0, 0], ["Ni", "1g", 0, 0.5, 0.5], ["Rh", "1d", 0.5, 0, 0.5], ["Ir", "1f", 0.5, 0.5, 0]], "relaxed_in": "r²SCAN", "starting_structure": "a calculated one from the Alexandria database"}, "values": {"filled_shells": {"V 3d": {"electrons_per_atom": 3.8, "centre_eV": -2.83, "lower_mark_eV": -5.5, "upper_mark_eV": -0.8}, "Ni 3d": {"electrons_per_atom": 8.7, "centre_eV": -2.3, "lower_mark_eV": -4.5, "upper_mark_eV": -0.9}, "Rh 4d": {"electrons_per_atom": 8.3, "centre_eV": -3.4, "lower_mark_eV": -5.7, "upper_mark_eV": -1.0}, "Ir 5d": {"electrons_per_atom": 8.0, "centre_eV": -3.66, "lower_mark_eV": -5.7, "upper_mark_eV": -1.0}}, "states_at_the_fermi_level_per_eV_per_atom": 0.61, "mean_states_per_eV_per_atom_in_ranges_from_the_fermi_level": {"−1.5 to 0 eV": 1.05, "−0.3 to 0 eV": 0.65, "0 to 0.3 eV": 0.7, "0 to 1.5 eV": 1.29}, "shares_at_the_fermi_level_percent": {"V 3d": 30, "Ni 3d": 23, "Ir 5d": 21, "Rh 4d": 21, "the rest": 5}, "states_at_the_fermi_level_per_eV_per_atom_of_its_element": {"V 3d": 0.75, "Ni 3d": 0.57, "Rh 4d": 0.51, "Ir 5d": 0.51}}, "ground_state": {"method": "r²SCAN", "program": "our DFT code", "energy_above_hull_meV_per_atom": 19, "magnetic_order": "ferrimagnetic"}, "notes_on_the_results": {"notes": ["Within 1.5 eV of the Fermi level the density of states, per eV and atom and averaged over about 0.1 eV, is highest (1.85) at +0.85 eV. Within 1.5 eV of the Fermi level it is lowest (0.61) at +0.05 eV.", "The remaining notes are on the crystal's structure and ground state.", "DFT often gives a metal weak moments that the real one lacks, so this one's may not be real."]}, "run_times": {"this_property": ["Our DFT code, r²SCAN single point with density of states (4 atoms, 810 k-points, 5,202-point k-mesh for the density of states, spin-polarised): 28 s on 16 vCPUs (AMD EPYC)."]}}